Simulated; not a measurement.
{"formula": "BaCo6As4", "space_group": "I4/mmm", "property": "Bader charges", "method": {"name": "r²SCAN, with Bader's analysis of the density", "program": "our DFT code", "known_error": "In our tests on over 100 crystals, our DFT code's and VASP's mean charges of an element differed by 0.01 e in the median, and by about 0.3 e at most, in perchlorates, where our DFT code's match a calculation with all the electrons."}, "notes": ["Sites are numbered by element in the order of the structure's list, and are given only where an element's atoms differ by 0.05 e or more.", "A Bader charge is not an oxidation state: in a salt it's usually smaller, and in an alloy it also counts how the atoms share the space.", "Our own script averages the atoms' charges, and gives any maximum of the density on a bond between two like atoms of a non-metal or metalloid to those atoms.", "Electrons between the atoms, as in an electride, count as an atom's unless the density has a maximum there.", "The remaining notes are on the crystal's structure and ground state.", "r²SCAN puts the magnetic metals Cr, Fe and Co too low in energy beside many of their compounds, so one that has been made can seem unstable, most of all where that element is among its competing phases."], "structure": {"cell": {"a": 3.791, "c": 23.811}, "sites": [["Ba", "2a", 0, 0, 0], ["Co", "4d", 0, 0.5, 0.25], ["Co", "8g", 0, 0.5, 0.1376], ["As", "4e", 0, 0, 0.1945], ["As", "4e", 0, 0, 0.416]], "relaxed_in": "r²SCAN", "starting_structure": "a calculated one from the Alexandria database"}, "values": {"mean_charges_e": {"Ba": 1.26, "Co": 0.13, "As": -0.51}, "charges_of_unlike_sites_e": {"As1": -0.31, "As2": -0.72}, "mean_basin_volumes_Å3": {"Ba": 25.0, "Co": 12.0, "As": 18.5}}, "ground_state": {"method": "r²SCAN", "program": "our DFT code", "energy_above_hull_meV_per_atom": 100, "magnetic_order": "none"}, "run_times": {"this_property": ["Our DFT code, r²SCAN single point with Bader charges (11 atoms, 675 k-points): 42 s on 4 vCPUs (AMD EPYC)."]}}